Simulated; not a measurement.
{"conductor": "Mo (bcc)", "boundary": "Σ9 (114)[1-10] symmetric tilt boundary", "disorientation_deg": 38.9, "guest": "B", "series": ["The resistance that guests add to the Σ9 (114)[1-10] symmetric tilt boundary of Mo (bcc)", "The resistance that B adds to conductors' grain boundaries"], "method": "Landauer transmission at zero bias between two semi-infinite perfect crystals, from plane-wave PAW DFT in our DFT code, in r²SCAN, PBEsol and LAK (the meta-GGA of Lebeda, Aschebrock and Kümmel), all on one structure. The junction's potential comes from a slab of 67 atoms, with about 15 Å or more of each crystal, k-points that span 38 Å or more, a Gaussian smearing of 0.1 eV and no search for lower electronic states. The program then solved that slab again with Fermi–Dirac occupations at 300 K, on k-points that it chose for an error of 1% in the resistance (512 inequivalent ones in r²SCAN, where the table of runs counts the first run's). Each crystal's potential comes from a bulk run of its own. The plane waves fade out smoothly around 450 eV in r²SCAN, 300 eV in PBEsol and 570 eV in LAK. The conductance per area, G, is averaged over the electrons' energies at 300 K, with the atoms at rest, and is summed over 1,371 inequivalent k-points in r²SCAN, which the program refined. With G₁ and G₂ the perfect crystals' ballistic conductances, the specific resistance is 1/G − (1/G₁ + 1/G₂)/2, a formula that takes the arriving electrons' directions to be randomised. 1 fΩ m² is 10⁻¹⁵ Ω m². Those sizes and methods are of the cell with 4.75 guests per nm². The clean boundary has the same cutoffs, in its own repeat.", "structure_found_by": "The clean boundary is flat, ordered and at 0 K. 4,079 trials on interatomic potentials, ranked by the learned potential PET-MAD, proposed its forms. r²SCAN relaxed the best in a periodic bicrystal, whose boundaries are about 14 Å apart, and this is the lowest that ended soundly, or the simplest that ties with it. It was then set between two perfect crystals at r²SCAN's lattice, which were held at the offset of that bicrystal's grains, and r²SCAN relaxed the 20 Å between them again, in a slab with about 7 Å or more of each. At 1.19 guests per nm², a learned potential proposed the guest's sites, r²SCAN relaxed 4 of them, and the lowest sound one was taken. Each denser cell starts from that site in a smaller repeat, with no new search, so it needn't be the lowest form at its coverage, and whether it would form wasn't calculated. Every cell was relaxed as a bicrystal with guests at one of its two boundaries, whose grains could part and slide, and then between perfect crystals as the clean one was. The guests are an ordered array, and not a random one. The dilute guest had no moment over 0.1 μB, so no cell has spin.", "tests": "On 15 ordered grain boundaries in 11 conductors, 25 Å of each crystal in the slab changed the resistance by at most 0.5%. Relaxing a region about 10 Å thicker around each of those boundaries changed its resistance by at most 2%. As a second code, SIESTA with TBtrans repeated 200 of our smaller ordered boundaries in PBEsol, on the same structures and by the same formula. Of those, 95 had a guest, and 183 were drawn at random. It gave no result on 2 more. Our DFT code's whole resistance differed from SIESTA's by a median 1.3%, and by at most 20%. In seven null tests, in which the guest was the host's own atom in a shaken supercell, the resistance came within 1.5% of the clean boundary's, and our margin for a real change is twice that. Without the refined run, what the guests add in the main method moved by a median 0.2% of the clean boundary's resistance, and by at most 3%, in 51 cells of 19 cases. A null test at copper's coherent twin was then 3.6% off, so without that run the margin is 7% at a boundary that reflects under a tenth.", "lab_check": "We found no usable measurement of what a known amount of an impurity adds to a boundary's resistance. On elemental metals' clean boundaries this method missed its lab check, as in earlier studies, since real polycrystals resisted up to several times as much.", "the_dilute_site": {"about": "In r²SCAN, PBEsol and RPBE, on r²SCAN's structures, scaled to each method's lattice, at a fixed length and at 0 K. A negative energy favours the boundary over the guest's lowest site in the bulk. In 20 tests, twice the area moved such an energy by about 0.04 eV on average (3 to 6% of the mean size), and by 0.2 eV at most. The lab check above isn't of these energies.", "sort": "an added atom", "distance_from_the_boundary's_plane_A": 0.1, "segregation_energy_eV": {"r²SCAN": -3.45, "PBEsol": -3.46, "RPBE": -3.19}}, "by_coverage": [{"guests_per_nm2": 1.19, "guests'_spacing_along_their_rows_and_between_those_A": [8.9, 9.4], "doubts": ["Some of these results are doubtful; see the notes after them."], "results": {"r²SCAN": {"specific_resistance_fOhm_m2": 0.874, "conductance_per_fOhm_m2": 0.5926, "perfect_crystal's_ballistic_conductance_per_fOhm_m2": 1.23, "percent_of_channels_reflected": 51.8, "program's_estimate_of_the_k_sum's_error_in_the_conductance_percent": 0.8}, "PBEsol": {"specific_resistance_fOhm_m2": 0.825, "conductance_per_fOhm_m2": 0.6199, "perfect_crystal's_ballistic_conductance_per_fOhm_m2": 1.27, "percent_of_channels_reflected": 51.1, "program's_estimate_of_the_k_sum's_error_in_the_conductance_percent": 0.8}, "LAK": {"specific_resistance_fOhm_m2": 0.931, "conductance_per_fOhm_m2": 0.5637, "perfect_crystal's_ballistic_conductance_per_fOhm_m2": 1.19, "percent_of_channels_reflected": 52.5, "program's_estimate_of_the_k_sum's_error_in_the_conductance_percent": 0.9}}, "clean_boundary's_specific_resistance_fOhm_m2": {"r²SCAN": 0.891, "PBEsol": 0.841, "LAK": 0.956}, "added_resistance_fOhm_m2": {"r²SCAN": -0.017, "PBEsol": -0.016, "LAK": -0.026}, "added_as_percent_of_the_clean": {"r²SCAN": -2, "PBEsol": -2, "LAK": -3}, "agreement": "The change is within our margin of 3% in every method.", "in_r²SCAN": {"guest's_neighbours_within_1.25_times_its_shortest_bonds_A": {"Mo": [2.25, 2.25, 2.26, 2.27, 2.27, 2.28, 2.3]}, "widening_over_the_clean_boundary_A": 0.06, "grains'_slide_from_the_start_A": 0.04, "largest_change_in_a_distance_under_3.5_A_from_the_start_A": 0.02, "guest's_Bader_charge_e": -1.12}, "notes_on_the_results": {"doubts": ["In PBEsol: the program didn't reach its target for the k-points."]}}, {"guests_per_nm2": 2.37, "guests'_spacing_along_their_rows_and_between_those_A": [5.2, 8.1], "doubts": ["Some of these results are doubtful; see the notes after them."], "results": {"r²SCAN": {"specific_resistance_fOhm_m2": 0.915, "conductance_per_fOhm_m2": 0.5783, "perfect_crystal's_ballistic_conductance_per_fOhm_m2": 1.23, "percent_of_channels_reflected": 52.9, "program's_estimate_of_the_k_sum's_error_in_the_conductance_percent": 0.8}, "PBEsol": {"specific_resistance_fOhm_m2": 0.869, "conductance_per_fOhm_m2": 0.6032, "perfect_crystal's_ballistic_conductance_per_fOhm_m2": 1.27, "percent_of_channels_reflected": 52.4, "program's_estimate_of_the_k_sum's_error_in_the_conductance_percent": 0.8}, "LAK": {"specific_resistance_fOhm_m2": 0.971, "conductance_per_fOhm_m2": 0.5511, "perfect_crystal's_ballistic_conductance_per_fOhm_m2": 1.19, "percent_of_channels_reflected": 53.5, "program's_estimate_of_the_k_sum's_error_in_the_conductance_percent": 0.7}}, "clean_boundary's_specific_resistance_fOhm_m2": {"r²SCAN": 0.891, "PBEsol": 0.841, "LAK": 0.956}, "added_resistance_fOhm_m2": {"r²SCAN": 0.025, "PBEsol": 0.028, "LAK": 0.014}, "added_as_percent_of_the_clean": {"r²SCAN": 3, "PBEsol": 3, "LAK": 2}, "agreement": "The change is within our margin of 3% in some of the methods.", "in_r²SCAN": {"guest's_neighbours_within_1.25_times_its_shortest_bonds_A": {"Mo": [2.25, 2.26, 2.26, 2.27, 2.27, 2.28, 2.29]}, "widening_over_the_clean_boundary_A": 0.12, "grains'_slide_from_the_start_A": 0.15, "largest_change_in_a_distance_under_3.5_A_from_the_start_A": 0.44, "guest's_Bader_charge_e": -1.12}, "notes_on_the_results": {"doubts": ["In LAK: the program didn't reach its target for the k-points."]}}, {"guests_per_nm2": 4.75, "guests'_spacing_along_their_rows_and_between_those_A": [4.5, 4.7], "results": {"r²SCAN": {"specific_resistance_fOhm_m2": 1.06, "conductance_per_fOhm_m2": 0.5333, "perfect_crystal's_ballistic_conductance_per_fOhm_m2": 1.23, "percent_of_channels_reflected": 56.6, "program's_estimate_of_the_k_sum's_error_in_the_conductance_percent": 0.8}, "PBEsol": {"specific_resistance_fOhm_m2": 1.01, "conductance_per_fOhm_m2": 0.5555, "perfect_crystal's_ballistic_conductance_per_fOhm_m2": 1.27, "percent_of_channels_reflected": 56.2, "program's_estimate_of_the_k_sum's_error_in_the_conductance_percent": 0.8}, "LAK": {"specific_resistance_fOhm_m2": 1.14, "conductance_per_fOhm_m2": 0.5052, "perfect_crystal's_ballistic_conductance_per_fOhm_m2": 1.18, "percent_of_channels_reflected": 57.4, "program's_estimate_of_the_k_sum's_error_in_the_conductance_percent": 0.8}}, "clean_boundary's_specific_resistance_fOhm_m2": {"r²SCAN": 0.891, "PBEsol": 0.841, "LAK": 0.956}, "added_resistance_fOhm_m2": {"r²SCAN": 0.171, "PBEsol": 0.17, "LAK": 0.179}, "added_as_percent_of_the_clean": {"r²SCAN": 19, "PBEsol": 20, "LAK": 19}, "agreement": "All 3 methods with a value have it raise the resistance, by 19% to 20%.", "in_r²SCAN": {"guest's_neighbours_within_1.25_times_its_shortest_bonds_A": {"Mo": [2.24, 2.24, 2.24, 2.27, 2.27, 2.3, 2.3]}, "widening_over_the_clean_boundary_A": 0.2, "grains'_slide_from_the_start_A": 0.1, "largest_change_in_a_distance_under_3.5_A_from_the_start_A": 0.24, "guest's_Bader_charge_e": -1.15}}], "the_boundary": {"about": "In r²SCAN, for the clean boundary in the periodic bicrystal. A bond joins atoms within 3.8 Å. An atom is disturbed if its neighbours lie, as a root mean square, over a tenth of the shortest bond from their places in either grain.", "lattice_constants_A": [3.151, 3.151, 3.151], "energy_J_m2": 2.092, "excess_volume_A3_per_A2": 0.28, "repeat's_area_A2": 21.1, "the_boundary's_plane_is": "no mirror or glide plane", "disturbed_atoms_per_nm2": 28.5, "net_bonds_missing_per_nm2": 14.2, "shortest_distances_A": {"bicrystal": {"Mo–Mo": 2.55}, "bulk": {"Mo–Mo": 2.73}}}, "structure_at_4.75_guests_per_nm2": {"guest's_place_among_the_atoms_between_counted_from_0": 13, "repeat_in_the_plane_A": [[4.4559, 0.0, 0.0], [-2.2279, 4.7262, 0.0]], "lower_crystal": {"fills_the_heights_below_A": 3.955, "vectors_A": [[-4.4559, 0.0, 0.0], [-2.2279, -4.7262, 0.0], [2.2279, 2.1005, 0.7426]], "atoms_A": [["Mo", -1.115, 3.732, 6.554]]}, "atoms_between_A": [["Mo", 3.341, 2.152, 4.323], ["Mo", 1.113, 4.25, 5.06], ["Mo", 1.113, 1.624, 5.805], ["Mo", -1.115, 3.724, 6.546], ["Mo", 3.341, 1.095, 7.31], ["Mo", 1.113, 3.2, 8.033], ["Mo", 1.113, 0.575, 8.772], ["Mo", -1.115, 2.671, 9.515], ["Mo", 3.341, 0.027, 10.27], ["Mo", 1.113, 2.166, 11.003], ["Mo", -1.115, 4.231, 11.674], ["Mo", 3.341, 1.648, 12.453], ["Mo", 1.113, 3.641, 13.833], ["B", -1.115, 3.447, 13.835], ["Mo", 1.113, 0.961, 13.835], ["Mo", 3.341, 1.647, 15.217], ["Mo", -1.115, 4.229, 15.996], ["Mo", 1.113, 2.164, 16.667], ["Mo", 3.341, 0.024, 17.4], ["Mo", -1.115, 2.667, 18.154], ["Mo", 1.113, 0.571, 18.898], ["Mo", 1.113, 3.195, 19.636], ["Mo", 3.341, 1.09, 20.359], ["Mo", -1.115, 3.718, 21.124], ["Mo", 1.113, 1.617, 21.865], ["Mo", 1.113, 4.243, 22.61], ["Mo", 3.341, 2.145, 23.347]], "upper_crystal": {"fills_the_heights_above_A": 23.715, "vectors_A": [[4.4559, 0.0, 0.0], [2.2279, 4.7262, 0.0], [-2.2279, -2.1005, 0.7426]], "atoms_A": [["Mo", 3.341, 1.099, 20.374]]}}, "run_times": ["r²SCAN relaxation between two leads, in our DFT code, 2 runs (44 to 45 atoms): 60 to 70 s each on 16 vCPUs (AMD EPYC).", "r²SCAN relaxation of a bicrystal and its third vector, in our DFT code, 2 runs (144 to 145 atoms): 19 to 20 s each on one H200.", "r²SCAN relaxation between two leads, in our DFT code, 2 runs (89 to 177 atoms): 14 to 23 s each on one H200.", "r²SCAN transmission in our DFT code, 2 runs (133 to 265 atoms): 441 to 7,149 s each on one H200.", "PBEsol transmission in our DFT code, 2 runs (133 to 265 atoms): 329 to 851 s each on one H200.", "LAK transmission in our DFT code, 2 runs (133 to 265 atoms): 242 to 4,618 s each on one H200.", "r²SCAN transmission in our DFT code, 2 runs (66 to 67 atoms): 4,956 to 13,462 s each on 32 vCPUs (AMD EPYC).", "PBEsol transmission in our DFT code, 2 runs (66 to 67 atoms): 1,142 to 3,032 s each on 32 vCPUs (AMD EPYC).", "LAK transmission in our DFT code, 2 runs (66 to 67 atoms): 8,804 to 25,376 s each on 32 vCPUs (AMD EPYC).", "r²SCAN relaxation of a bicrystal and its third vector, in our DFT code, 4 runs (36 to 73 atoms): 40 to 123 s each on 16 vCPUs (AMD EPYC)."]}